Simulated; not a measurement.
{"case": "S in place of Si at the interface of Ti₅Si₃(10-11) on Si(001)", "method": "The results below are calculated by density functional theory, and not measured. Each follows the name of its functional. The learned potential PET-MAD relaxed 276 starting structures. From its lowest, undistorted sites, forms found in other regions and displacements of the best, r²SCAN in our DFT code (PAW, 500 eV, Gaussian smearing of 0.1 eV) relaxed 29 to 0.02 eV/Å on a shifted 3×3 k-mesh, and gave the listed sites' values on 6×6. The slab has a dipole correction. Its two ends are held, at the distance that PET-MAD's relaxation or else the clean cell gave, unless r²SCAN's stress across it was over 0.3 GPa and so reset that. HSE06, also in our DFT code, ran on the whole cell at r²SCAN's structures. Its value is its difference from r²SCAN on 4×4, added to r²SCAN's. Taking that on 3×3 instead moves the energies and shifts that are given by up to 0.01 eV. For 4 of HSE06's sites our DFT code warned that a state with a gap or unpaired electrons might lie lower, which wasn't pursued. Band edges are the bulk crystal's in the same functional, placed in the cell by the potential at its atoms. For the lower density, only each region's lowest site, and any undistorted rival of a distorted one, were relaxed again by r²SCAN in a wider cell, with spin where they had it and values on 3×3. The meshes leave a change of under about 0.03 eV between the densities unresolved. A site has spin only where a moment is given. Nothing has spin–orbit coupling.", "check_against_measurements": "This method failed its check against measurements: r²SCAN missed 14 segregation and partition energies at silicides and germanides by 0.46 eV (root mean square), against 0.28 eV for guessing zero, though nearly all of those rest on one study each and about half weren't at equilibrium. Its shifts at the lowest site missed 22 measured changes in the effective barrier, mostly at unknown densities of dopant, by 0.26 eV, against 0.29 eV for guessing no change, and had the right sign for only 11 of the 15 that were 0.1 eV or more. No measurement tested the segregation energy from the semiconductor's interior, which site is lowest, the barriers themselves, or any value in HSE06 or at the lower density.", "numerical_checks": "In 24 cases at contacts, r²SCAN single points in VASP came within 0.08 eV of our DFT code's for one segregation energy each and any shift, and a finer k-mesh moved those by up to 0.04 eV. A longer search found no lower site for that energy but for a form of Se in Si that only a dense sheet can take. A slab thinner by a fifth moved four dopants' energies at one contact by up to 0.07 eV from the semiconductor's interior and 0.13 eV from the metal's.", "limits": "This is one ordered interface at 0 K, with one dopant atom in each cell. It has no steps, dislocations, vacancies, clusters or second phases, which can dominate a real sample, and nothing tests whether so much of the dopant would dissolve.", "interface": "Calculated figures here are r²SCAN's, unless another method is named. Ti₅Si₃ (Mn₅Si₃ type, space group P6_3/mcm, with a = 7.45 and c = 5.11 Å before straining) is laid with its (10-11) face on Si(001), and its [1 0 −1 −2] direction along the semiconductor's [1 1 0]. The semiconductor has r²SCAN's own lattice, and the contact is strained to fit it, by −6.4% along that direction and +3.4% across it. That leaves it under a mean compression of 4.1 GPa, which a relaxed film lacks. That stress raises a dopant's energy inside the contact by about 0.13 eV for each 5 Å³ that it adds, and does the opposite for one that shrinks the crystal. This orientation was picked because it fits a small cell, and needn't be the one in which a real film grows. The Si ends in a plane of 4 Si. The next plane has 2 Si and 2 Ti, and the one over it 1 Si. At the interface, 3 Si and 1 Ti lie off the contact's own sites, and are counted with it. The bonds from the semiconductor to the contact, up to 1.2 times the sum of the covalent radii, are 17 Si–Ti of 2.58 to 3.21 Å and 6 Si–Si of 2.39 to 2.49 Å. The slab has 29 Å of the semiconductor under 17 Å of the contact. The contact's far face is held on the strained crystal's sites, and is bare. The clean slab is calculated without spin, though r²SCAN would give the contact moments of up to 0.5 μB an atom. Hydrogen closes every bond of the semiconductor's far face. The learned potential PET-MAD searched over where each crystal ends and how the two lie, with single atoms of Ti and Si added or removed, and r²SCAN relaxed 10 of its lowest structures. The lowest of those was taken. Short anneals with that potential then found no lower arrangement of the same atoms. The search may have missed a lower structure, and kept only abrupt ones, so any mixing or further reaction of the two crystals is left out. The structure wasn't compared with a measured one.", "definitions": "The segregation energy is that of the cell with S on the lowest site found at the interface, less that with it on the lowest found in one side's interior, both in place of Si. It is negative where the dopant prefers the interface, which reaches from about 3.8 Å under the boundary to 3.6 Å over it. The boundary is the height at which Si, below, meets Ti₅Si₃. The energies in sites count from that lowest site at the interface. Every cell is neutral and has one dopant, so in an interior too the dopants form a sheet. Its carriers can pass to the other side, 1 to 2 nm away, so that reference isn't a bulk crystal's at a set Fermi level. The shift is the doped cell's barrier for electrons less the clean cell's, from the electrostatic potential at the deep atoms of each side, so that it includes any band bending in the first 1 to 2 nm. The barrier for holes changes by as much the other way. A barrier lies between the Fermi level and a band edge of bulk Si, and is negative where the Fermi level is in that band. S was also tried in place of Ti or as an interstitial, with DFT only where the potential put that near the lowest. Sites that replace different atoms are compared at the chemical potentials that the crystals Si and Ti₅Si₃ set.", "warnings": ["Some of these results are doubtful; see the notes after them."], "dopant_density_in_1e14_per_cm2": 1.69, "segregation_energy_eV": {"from the interior of Si": {"r2SCAN": null, "HSE06": null}, "from the interior of Ti₅Si₃": {"r2SCAN": -0.22, "HSE06": -0.46}}, "electron_barrier_shift_eV": {"r2SCAN": -0.01, "HSE06": 0.03}, "lowest_site_at_the_interface": {"relaxed_in": "r2SCAN", "place": "the interface", "sort": "in place of Si", "height_over_the_boundary_A": 1.7, "neighbours": "4 Ti at 2.23 to 2.44 Å", "replaces_atom": 92, "moved_off_that_site_A": 1.6}, "partition_energy_eV": {"inside Ti₅Si₃ less inside Si": {"r2SCAN": null, "HSE06": null}}, "barriers_eV": {"r2SCAN": {"clean": {"for electrons": 0.11, "for holes": 0.67}, "doped": {"for electrons": 0.1, "for holes": 0.68}}, "HSE06": {"clean": {"for electrons": 0.19, "for holes": 0.96}, "doped": {"for electrons": 0.22, "for holes": 0.93}}}, "at_a_lower_density_in_r2SCAN": {"dopant_density_in_1e14_per_cm2": 0.56, "segregation_energy_eV": {"from the interior of Si": -2.93, "from the interior of Ti₅Si₃": -0.22}, "electron_barrier_shift_eV": -0.01, "neighbours_at_the_interface": "4 Ti at 2.23 to 2.44 Å"}, "over_all_sorts_of_site_in_r2SCAN": {"lowest_sort": {"at the interface": "in place of Si", "inside Ti₅Si₃": "as an interstitial"}, "segregation_energy_eV": {"from the interior of Ti₅Si₃": 1.41}, "electron_barrier_shift_eV": -0.01}, "sites": [{"relaxed_in": "r2SCAN", "place": "the interior of Si", "sort": "in place of Si", "height_over_the_boundary_A": -15.1, "neighbours": "2 Si at 2.20 Å", "replaces_atom": 43, "an_atom_beside_it_bonds_to_one_beside_its_copy_in_the_next_cell": true, "largest_move_of_another_atom_A": 0.8, "counts_as_the_interface": false, "energy_eV": {"r2SCAN": 2.33, "HSE06": 2.42}, "raises_the_upper_ends_levels_against_the_lowers_by_eV": {"r2SCAN": -0.28}}, {"relaxed_in": "r2SCAN", "place": "the seventh atomic layer of Si", "sort": "in place of Si", "height_over_the_boundary_A": -8.8, "neighbours": "2 Si at 2.20 Å", "replaces_atom": 57, "an_atom_beside_it_bonds_to_one_beside_its_copy_in_the_next_cell": true, "largest_move_of_another_atom_A": 0.8, "counts_as_the_interface": false, "energy_eV": {"r2SCAN": 2.29}, "raises_the_upper_ends_levels_against_the_lowers_by_eV": {"r2SCAN": 0.17}}, {"relaxed_in": "r2SCAN", "place": "the third atomic layer of Si", "sort": "in place of Si", "height_over_the_boundary_A": -3.5, "neighbours": "2 Si at 2.20 Å", "replaces_atom": 79, "moved_off_that_site_A": 0.5, "counts_as_the_interface": true, "energy_eV": {"r2SCAN": 1.18, "HSE06": 1.2}, "electron_barrier_shift_eV": {"r2SCAN": 0.07, "HSE06": 0.09}}, {"relaxed_in": "r2SCAN", "place": "the first atomic layer of Si", "sort": "in place of Si", "height_over_the_boundary_A": 0.4, "neighbours": "1 Si at 2.31 Å and 3 Ti at 2.35 to 2.58 Å", "replaces_atom": 91, "moved_off_that_site_A": 1.1, "largest_move_of_another_atom_A": 1.6, "counts_as_the_interface": true, "energy_eV": {"r2SCAN": 0.84}, "electron_barrier_shift_eV": {"r2SCAN": 0.01}}, {"relaxed_in": "r2SCAN", "place": "the interface", "sort": "in place of Si", "height_over_the_boundary_A": 1.7, "neighbours": "4 Ti at 2.23 to 2.44 Å", "replaces_atom": 92, "moved_off_that_site_A": 1.6, "counts_as_the_interface": true, "energy_eV": {"r2SCAN": 0.0, "HSE06": 0.0}, "electron_barrier_shift_eV": {"r2SCAN": -0.01, "HSE06": 0.03}}, {"relaxed_in": "r2SCAN", "place": "the fourth atomic layer of Ti₅Si₃", "sort": "in place of Si", "height_over_the_boundary_A": 3.1, "neighbours": "7 Ti at 2.46 to 2.64 Å", "replaces_atom": 113, "counts_as_the_interface": true, "energy_eV": {"r2SCAN": 0.28}, "electron_barrier_shift_eV": {"r2SCAN": 0.0}}, {"relaxed_in": "r2SCAN", "place": "the fourth atomic layer of Ti₅Si₃", "sort": "in place of Si", "height_over_the_boundary_A": 3.2, "neighbours": "9 Ti at 2.46 to 2.95 Å", "replaces_atom": 117, "counts_as_the_interface": true, "energy_eV": {"r2SCAN": 0.41}, "electron_barrier_shift_eV": {"r2SCAN": 0.01}}, {"relaxed_in": "r2SCAN", "place": "the interface", "sort": "in place of Ti", "height_over_the_boundary_A": 3.8, "neighbours": "5 Ti at 2.22 to 2.43 Å", "replaces_atom": 100, "moved_off_that_site_A": 2.2, "counts_as_the_interface": true, "energy_eV": {"r2SCAN": 0.14}, "electron_barrier_shift_eV": {"r2SCAN": 0.05}}, {"relaxed_in": "r2SCAN", "place": "the interior of Ti₅Si₃", "sort": "as an interstitial", "height_over_the_boundary_A": 7.9, "neighbours": "6 Ti at 2.25 to 2.42 Å", "counts_as_the_interface": false, "energy_eV": {"r2SCAN": -1.4}}, {"relaxed_in": "r2SCAN", "place": "the interior of Ti₅Si₃", "sort": "in place of Si", "height_over_the_boundary_A": 8.5, "neighbours": "9 Ti at 2.42 to 2.70 Å", "replaces_atom": 132, "counts_as_the_interface": false, "energy_eV": {"r2SCAN": 0.29}}, {"relaxed_in": "r2SCAN", "place": "the interior of Ti₅Si₃", "sort": "in place of Si", "height_over_the_boundary_A": 9.0, "neighbours": "9 Ti at 2.50 to 2.74 Å", "replaces_atom": 133, "counts_as_the_interface": false, "energy_eV": {"r2SCAN": 0.22, "HSE06": 0.46}}, {"relaxed_in": "r2SCAN", "place": "the interior of Ti₅Si₃", "sort": "as an interstitial", "height_over_the_boundary_A": 10.0, "neighbours": "6 Ti at 2.26 to 2.41 Å", "counts_as_the_interface": false, "energy_eV": {"r2SCAN": -1.41}}], "change_in_an_electrons_potential_energy": {"about": "In r²SCAN, with the dopant on that lowest site: the median over the other atoms in slices of 4 Å, against the deep atoms of Si.", "height_over_the_boundary_A": [-29, -26, -22, -18, -14, -10, -6, -2, 2, 6, 10, 14, 17], "eV": [0.0, 0.0, 0.0, 0.0, 0.0, 0.0, 0.0, 0.0, 0.01, 0.01, 0.01, 0.01, 0.01]}, "why_null": ["For r²SCAN's segregation energy from Si, HSE06's segregation energy from Si, r²SCAN's partition energy and HSE06's partition energy: a site's form may exist only in a dense sheet, and no wider cell bore it out."], "structures": {"about": "Cartesian positions in Å, both relaxed in r²SCAN. The doped one has the lowest site at the interface, and began from PET-MAD's relaxed structure. Atoms count from 1.", "cell": [[-7.6993, 0.0, 0.0], [-3.8496, -7.6993, 0.0], [0.0, 0.0, 60.6858]], "boundary_z": 36.78, "held_atoms": [1, 2, 9, 10, 17, 18, 25, 26, 33, 34, 35, 36, 37, 38, 39, 40, 152, 154, 155, 156, 158, 159, 161, 163, 165, 166], "clean": ["Si -7.370 -7.690 7.873", "Si -7.718 -5.765 9.159", "Si -1.939 -1.915 10.518", "Si -5.753 -7.689 11.878", "Si -7.678 -3.839 13.238", "Si -7.681 -1.914 14.599", "Si -5.756 -5.763 15.960", "Si -5.756 -3.838 17.322", "Si -11.220 -7.690 7.873", "Si -3.869 -5.765 9.159", "Si -5.789 -1.915 10.518", "Si -9.603 -7.689 11.878", "Si -3.828 -3.839 13.238", "Si -3.831 -1.914 14.599", "Si -9.606 -5.763 15.961", "Si -9.606 -3.838 17.322", "Si -3.521 -3.840 7.874", "Si -3.868 -1.915 9.159", "Si -9.639 -5.764 10.518", "Si -9.603 -3.839 11.878", "Si -7.678 -7.688 13.239", "Si -7.681 -5.763 14.599", "Si -1.906 -1.913 15.960", "Si -5.756 -7.688 17.321", "Si -7.371 -3.841 7.873", "Si -7.718 -1.916 9.159", "Si -5.789 -5.764 10.518", "Si -5.753 -3.839 11.878", "Si -11.527 -7.688 13.239", "Si -3.831 -5.763 14.599", "Si -5.756 -1.914 15.960", "Si -9.606 -7.688 17.321", "H -5.897 -7.689 7.670", "H -7.937 -7.690 6.500", "H -9.746 -7.690 7.671", "H -4.087 -7.690 6.500", "H -4.086 -3.840 6.500", "H -2.047 -3.840 7.672", "H -7.940 -3.840 6.501", "H -5.898 -3.841 7.667", "Si -11.531 -7.687 18.682", "Si -3.832 -5.763 20.044", "Si -5.756 -1.911 21.406", "Si -9.607 -7.686 22.770", "Si -3.833 -3.837 24.127", "Si -3.832 -1.915 25.490", "Si -9.604 -5.758 26.847", "Si -9.605 -3.844 28.222", "Si -3.832 0.004 29.569", "Si -7.681 -7.687 18.682", "Si -7.682 -5.763 20.044", "Si -1.907 -1.912 21.405", "Si -5.757 -7.686 22.766", "Si -7.681 -3.836 24.124", "Si -7.684 -1.913 25.487", "Si -5.759 -5.756 26.855", "Si -5.761 -3.826 28.216", "Si -11.532 -7.679 29.554", "Si -7.681 -3.837 18.683", "Si -7.681 -1.912 20.044", "Si -5.757 -5.762 21.404", "Si -5.757 -3.837 22.764", "Si -11.534 -7.685 24.130", "Si -3.834 -5.759 25.492", "Si -5.760 -1.909 26.847", "Si -9.603 -7.681 28.204", "Si -3.837 -3.831 29.579", "Si -3.831 -3.837 18.683", "Si -3.832 -1.912 20.044", "Si -9.606 -5.763 21.406", "Si -9.607 -3.837 22.765", "Si -7.680 -7.686 24.131", "Si -7.680 -5.757 25.487", "Si -1.907 -1.920 26.852", "Si -5.761 -7.692 28.203", "Si -7.680 -3.838 29.588", "Si -7.665 -5.782 30.936", "Si -1.887 -1.881 32.311", "Si -5.769 -7.688 33.749", "Si -7.726 -3.942 35.062", "Si -5.734 -5.123 37.230", "Si -3.861 -5.765 30.925", "Si -5.767 -1.954 32.287", "Si -9.619 -7.684 33.563", "Si -3.773 -3.798 34.903", "Si -3.862 -1.908 36.315", "Si -3.823 -1.909 30.950", "Si -9.620 -5.745 32.238", "Si -9.561 -3.831 33.591", "Si -7.807 -7.612 35.041", "Si -7.991 -5.769 36.622", "Si -1.600 -2.732 38.166", "Si -7.683 -1.887 30.923", "Si -5.757 -5.772 32.342", "Si -5.783 -3.856 33.695", "Si -11.439 -7.677 35.043", "Si -3.586 -5.655 36.329", "Si -5.710 -2.749 37.580", "Ti -5.923 -0.002 37.319", "Ti -9.838 -5.204 38.620", "Si -4.280 -6.632 38.507", "Ti -6.950 -1.699 39.650", "Ti -6.977 -6.441 39.065", "Ti -3.228 -0.216 41.401", "Ti -7.066 -3.207 42.007", "Ti -2.264 -3.077 40.800", "Ti -5.111 -4.234 39.651", "Ti -6.117 -0.516 42.637", "Ti -3.976 -6.638 40.978", "Ti -8.840 -5.607 41.675", "Ti -3.879 -1.599 38.871", "Si -0.881 -1.214 42.049", "Si -7.761 -4.123 39.729", "Si -4.737 -2.297 41.264", "Si -1.609 -0.748 39.568", "Si -6.208 -5.552 41.608", "Si -9.262 -7.418 39.976", "Ti -3.197 -1.780 43.369", "Ti -4.127 -4.504 42.767", "Si -9.357 -3.813 43.352", "Ti -1.945 -0.217 36.853", "Si -7.708 -2.027 36.468", "Ti -7.048 -4.778 44.050", "Ti -3.245 -3.266 45.381", "Ti -7.099 -6.269 46.092", "Ti -10.037 -6.040 44.738", "Ti -5.265 -7.104 43.707", "Ti -7.967 -1.995 44.687", "Ti -5.052 -0.915 45.738", "Si -8.615 -4.232 46.104", "Si -7.943 -7.121 43.739", "Si -4.775 -5.297 45.359", "Si -2.352 -0.915 45.738", "Si -5.540 -2.733 44.109", "Ti -6.177 -3.502 46.712", "Ti -3.204 -0.066 48.112", "Ti -3.201 -4.760 47.406", "Ti -3.249 -6.252 49.436", "Ti -3.257 -1.567 50.138", "Ti -6.177 -1.327 48.790", "Ti -1.412 -2.411 47.751", "Ti -6.168 -6.483 50.765", "Ti -7.968 -5.000 48.722", "Ti -5.061 -3.911 49.795", "Ti -4.130 -7.517 46.783", "Si -8.611 -7.218 50.159", "Si -4.097 -2.416 47.760", "Si -0.926 -0.597 49.405", "Si -9.385 -6.795 47.373", "Si -2.343 -3.908 49.772", "Si -5.530 -5.725 48.144", "Ti -3.197 -3.067 52.125", "Ti -7.042 -0.075 51.419", "Ti -7.083 -1.555 53.446", "Ti -3.233 -4.564 54.147", "Ti -6.163 -4.317 52.818", "Ti -9.083 -5.424 51.832", "Ti -4.117 -0.304 52.753", "Ti -5.032 -6.909 53.796", "Ti -7.941 -2.830 50.830", "Si -4.757 -2.530 54.186", "Si -4.082 -5.433 51.849", "Si -8.607 -3.589 53.407", "Si -5.518 -2.109 51.457", "Si -10.039 -6.909 53.796", "Si -1.673 -1.033 52.164"], "doped": ["Si -7.370 -7.690 7.841", "Si -7.718 -5.765 9.127", "Si -1.941 -1.916 10.487", "Si -5.760 -7.690 11.847", "Si -7.687 -3.841 13.208", "Si -7.694 -1.916 14.569", "Si -5.771 -5.765 15.930", "Si -5.776 -3.841 17.292", "Si -11.220 -7.690 7.841", "Si -3.869 -5.765 9.127", "Si -5.790 -1.915 10.487", "Si -9.610 -7.690 11.847", "Si -3.837 -3.841 13.208", "Si -3.845 -1.916 14.568", "Si -9.621 -5.766 15.930", "Si -9.625 -3.841 17.291", "Si -3.521 -3.840 7.842", "Si -3.868 -1.915 9.127", "Si -9.640 -5.765 10.487", "Si -9.610 -3.841 11.847", "Si -7.687 -7.690 13.208", "Si -7.694 -5.765 14.569", "Si -1.921 -1.916 15.930", "Si -5.776 -7.690 17.291", "Si -7.371 -3.841 7.841", "Si -7.718 -1.916 9.127", "Si -5.791 -5.765 10.487", "Si -5.760 -3.840 11.847", "Si -11.536 -7.690 13.208", "Si -3.844 -5.765 14.569", "Si -5.771 -1.916 15.930", "Si -9.625 -7.691 17.291", "H -5.897 -7.689 7.638", "H -7.937 -7.690 6.468", "H -9.746 -7.690 7.639", "H -4.087 -7.690 6.468", "H -4.086 -3.840 6.468", "H -2.047 -3.840 7.640", "H -7.940 -3.840 6.469", "H -5.898 -3.841 7.635", "Si -11.552 -7.691 18.653", "Si -3.857 -5.766 20.014", "Si -5.783 -1.916 21.376", "Si -9.638 -7.691 22.739", "Si -3.866 -3.843 24.099", "Si -3.870 -1.920 25.461", "Si -9.642 -5.765 26.818", "Si -9.647 -3.849 28.191", "Si -3.876 -0.001 29.545", "Si -7.702 -7.691 18.653", "Si -7.707 -5.766 20.014", "Si -1.934 -1.917 21.376", "Si -5.788 -7.691 22.737", "Si -7.713 -3.841 24.097", "Si -7.721 -1.917 25.458", "Si -5.797 -5.767 26.827", "Si -5.805 -3.834 28.181", "Si -11.574 -7.688 29.534", "Si -7.702 -3.841 18.653", "Si -7.707 -1.916 20.014", "Si -5.784 -5.766 21.375", "Si -5.788 -3.842 22.735", "Si -11.566 -7.690 24.100", "Si -3.871 -5.766 25.463", "Si -5.799 -1.913 26.819", "Si -9.646 -7.685 28.179", "Si -3.884 -3.839 29.540", "Si -3.852 -3.841 18.653", "Si -3.857 -1.916 20.014", "Si -9.633 -5.767 21.377", "Si -9.638 -3.842 22.738", "Si -7.713 -7.692 24.100", "Si -7.716 -5.765 25.458", "Si -1.946 -1.925 26.822", "Si -5.801 -7.701 28.180", "Si -7.722 -3.844 29.557", "Si -7.715 -5.782 30.911", "Si -1.942 -1.907 32.264", "Si -5.811 -7.707 33.675", "Si -7.796 -3.897 35.069", "Si -5.729 -5.124 37.245", "Si -3.915 -5.766 30.893", "Si -5.803 -1.972 32.279", "Si -9.675 -7.673 33.520", "Si -3.805 -3.822 34.918", "Si -3.870 -1.876 36.264", "Si -3.877 -1.924 30.913", "Si -9.677 -5.736 32.204", "Si -9.612 -3.838 33.572", "Si -7.846 -7.607 34.962", "Si -7.947 -5.784 36.578", "S -2.991 -3.473 38.501", "Si -7.719 -1.902 30.904", "Si -5.808 -5.761 32.318", "Si -5.834 -3.863 33.714", "Si -11.512 -7.800 34.973", "Si -3.661 -5.773 36.264", "Si -5.870 -2.710 37.495", "Ti -5.893 -0.036 37.121", "Ti -9.721 -5.473 38.625", "Si -4.263 -6.754 38.493", "Ti -6.976 -1.699 39.624", "Ti -6.956 -6.453 39.076", "Ti -3.179 -0.209 41.418", "Ti -7.030 -3.198 42.014", "Ti -2.238 -3.078 40.756", "Ti -5.036 -4.224 39.609", "Ti -6.121 -0.526 42.689", "Ti -3.980 -6.662 40.965", "Ti -8.825 -5.625 41.694", "Ti -4.009 -1.462 38.802", "Si -0.875 -1.231 42.057", "Si -7.730 -4.148 39.753", "Si -4.743 -2.248 41.233", "Si -1.639 -0.818 39.498", "Si -6.187 -5.533 41.574", "Si -9.261 -7.502 40.130", "Ti -3.193 -1.788 43.361", "Ti -4.107 -4.494 42.743", "Si -9.334 -3.799 43.323", "Ti -1.992 -0.123 36.770", "Si -7.944 -2.012 36.512", "Ti -7.036 -4.786 44.043", "Ti -3.218 -3.266 45.377", "Ti -7.079 -6.267 46.097", "Ti -10.020 -6.032 44.740", "Ti -5.245 -7.100 43.697", "Ti -7.952 -2.001 44.699", "Ti -5.034 -0.919 45.745", "Si -8.597 -4.236 46.112", "Si -7.925 -7.132 43.760", "Si -4.759 -5.289 45.344", "Si -2.339 -0.910 45.729", "Si -5.524 -2.752 44.134", "Ti -6.160 -3.512 46.718", "Ti -3.195 -0.067 48.113", "Ti -3.193 -4.761 47.401", "Ti -3.239 -6.252 49.436", "Ti -3.251 -1.569 50.137", "Ti -6.169 -1.327 48.788", "Ti -1.399 -2.410 47.750", "Ti -6.163 -6.484 50.765", "Ti -7.958 -5.001 48.727", "Ti -5.054 -3.910 49.794", "Ti -4.119 -7.512 46.781", "Si -8.605 -7.220 50.161", "Si -4.085 -2.418 47.760", "Si -0.918 -0.595 49.403", "Si -9.373 -6.793 47.371", "Si -2.336 -3.908 49.771", "Si -5.519 -5.730 48.151", "Ti -3.197 -3.067 52.125", "Ti -7.040 -0.076 51.420", "Ti -7.083 -1.555 53.446", "Ti -3.233 -4.564 54.147", "Ti -6.163 -4.317 52.818", "Ti -9.079 -5.424 51.832", "Ti -4.117 -0.304 52.753", "Ti -5.032 -6.909 53.796", "Ti -7.938 -2.828 50.830", "Si -4.757 -2.530 54.186", "Si -4.080 -5.433 51.849", "Si -8.607 -3.589 53.407", "Si -5.514 -2.109 51.456", "Si -10.039 -6.909 53.796", "Si -1.673 -1.033 52.164"]}, "notes_on_the_results": {"warnings": ["In r²SCAN the fit leaves Ti₅Si₃ under a mean pressure of 4.1 GPa, which can move a misfitting dopant's energy there by tenths of an eV from a relaxed film's.", "On one or more of the main sites, an atom beside S bonds to one beside its copy in the next cell. A lone dopant may not be able to take that form, so any values at the lower density are the better guide.", "Inside Ti₅Si₃, r²SCAN puts S 1.63 eV lower as an interstitial, so the main value from there isn't counted from its lowest site.", "In r²SCAN S lies lower inside Ti₅Si₃ than on any site that was found at the interface."]}, "run_times": ["r²SCAN relaxation in our DFT code, 42 runs (166 to 167 atoms): 232 to 746 s each on 16 vCPUs (AMD EPYC).", "search of the dopant's sites with the learned potential PET-MAD (166 atoms): 857 s on 16 vCPUs (AMD EPYC).", "r²SCAN single point in our DFT code, 27 runs (2 to 167 atoms): 3 to 768 s each on 16 vCPUs (AMD EPYC, Intel Xeon).", "run in our DFT code that needed a larger machine (166 atoms): 679 s on 16 vCPUs (AMD EPYC).", "r²SCAN single point in our DFT code (166 atoms): 488 s on 32 vCPUs (AMD EPYC).", "HSE06 single point in our DFT code, 5 runs (166 atoms): 496 to 799 s each on 60 vCPUs (AMD EPYC, Intel Xeon).", "HSE06 single point in our DFT code, 5 runs (166 atoms): 439 to 549 s each on 32 vCPUs (AMD EPYC).", "r²SCAN relaxation in our DFT code, 4 runs (498 atoms): 756 to 1,185 s each on 32 vCPUs (AMD EPYC).", "r²SCAN single point in our DFT code, 5 runs (498 atoms): 583 to 1,172 s each on 60 vCPUs (Intel Xeon).", "run in our DFT code that needed a larger machine, 2 runs (498 atoms): 1,102 to 1,364 s each on 32 vCPUs (AMD EPYC).", "r²SCAN relaxation in our DFT code, 2 runs (498 atoms): 850 to 911 s each on 60 vCPUs (Intel Xeon).", "r²SCAN band edges of a bulk crystal in our DFT code, 2 runs (2 atoms): 5 s each on 16 vCPUs (AMD EPYC).", "HSE06 band edges of a bulk crystal in our DFT code (2 atoms): 7 s on 16 vCPUs (AMD EPYC)."]}